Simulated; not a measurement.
{"formula": "PtAuSn6", "space_group": "C2/m", "property": "relaxed structure and formation energy", "method": {"name": "r²SCAN", "program": "dft", "known_error": "On alloys and other crystals with few anions or none in our tests, it missed measured formation enthalpies by 0.05 eV per atom and volumes by 1.5% on average. Its competing phases and elements may have used any of our builds. Put on one zero, their energies agreed within 0.13 meV per atom in nine of ten, but about one magnetic run in fifty ended in another state."}, "notes": ["A learned potential took the relaxation's first steps, and DFT finished it. No distortion of lower symmetry was looked for, except any that an order of spins or orbitals brings, so the crystal may be unstable against one.", "The values with spin–orbit coupling rest on a further run, with no atom moved. All the others leave it out.", "The hull is built from a list of measured and predicted phases of these elements, in the same method. Most of those were relaxed by a learned potential and then loosely by DFT, which in a few left the potential's cell as it was.", "In our tests the cohesive energies of 22 transition metals missed by 0.4 eV per atom on average, and a compound carries its elements' errors in proportion.", "The states at the Fermi level are averaged over about 0.1 eV.", "A label such as Sn1 counts that element's sites, in the structure's order.", "The formation energy is relative to fcc Pt, fcc Au and grey Sn.", "Our list of phases has no other structure of this formula, so none was compared.", "r²SCAN puts grey tin, the reference for Sn, about 0.1 eV per atom too far below white tin, the metal (against the real difference in Mehl et al., arXiv:2010.07168). So a metal's formation energy can be about 0.1 eV too high for each Sn atom, as our fit to measured intermetallics also finds, with a wide scatter. That changes its energy above the hull only where elemental Sn is a competing phase."], "structure": {"cell": {"a": 13.33, "b": 9.527, "c": 9.543, "beta": 134.22}, "sites": [["Pt", "4e", 0.25, 0.25, 0], ["Au", "4f", 0.25, 0.25, 0.5], ["Sn", "4i", 0.1427, 0, 0.4937], ["Sn", "4i", 0.1698, 0, 0.8264], ["Sn", "8j", 0.007, 0.3456, 0.6639], ["Sn", "8j", 0.1539, 0.157, 0.1512]], "relaxed_in": "r²SCAN", "before_relaxation": {"source": "a calculated one from the Alexandria database", "space_group": "C2/m", "cell": {"a": 13.037, "b": 9.624, "c": 9.598, "beta": 132.45}, "sites": [["Pt", "4e", 0.25, 0.25, 0], ["Au", "4f", 0.25, 0.25, 0.5], ["Sn", "4i", 0.135, 0, 0.4922], ["Sn", "4i", 0.1765, 0, 0.8364], ["Sn", "8j", 0.0117, 0.3462, 0.6679], ["Sn", "8j", 0.1524, 0.1571, 0.156]]}}, "values": {"formation_energy_eV_per_atom": -0.14, "energy_above_hull_meV_per_atom": 60, "cohesive_energy_eV_per_atom": 3.72, "band_gap_eV": 0.0, "states_at_fermi_level_per_eV_per_atom": 0.5, "unenhanced_sommerfeld_coefficient_mJ_per_K2_per_mol_of_atoms": 1.18, "density_g_per_cm3": 8.44, "volume_Å3_per_atom": 27.14, "magnetic_order": "none", "formation_energy_with_spin_orbit_eV_per_atom": -0.145, "band_gap_with_spin_orbit_eV": 0.0, "states_at_fermi_level_with_spin_orbit_per_eV_per_atom": 0.49, "dimensions_of_bonding": 3, "is_polar": false, "nearest_neighbours_Å": {"Pt–Sn": 2.66, "Au–Sn": 2.75}, "neighbours": {"Pt": "6 Sn (4 at 2.66 and 2 at 2.67 Å) [octahedron, angles 83 to 97°]", "Au": "6 Sn (4 at 2.75 and 2 at 2.76 Å) [octahedron, angles 81 to 99°]", "Sn1": "2 Au at 2.76 Å and 2 Sn at 2.93 and 2.99 Å", "Sn2": "2 Pt at 2.66 Å (127° apart) and 2 Sn at 2.93 and 2.99 Å", "Sn3": "1 Pt at 2.67 Å, 1 Au at 2.75 Å and 2 Sn at 2.94 and 3.00 Å", "Sn4": "1 Pt at 2.66 Å, 1 Au at 2.75 Å and 2 Sn at 2.94 and 2.99 Å"}, "lowest_mixture_of_other_formulas": [{"formula": "PtSn2", "space_group": "Fm-3m", "share_of_atoms": 0.375, "formation_energy_eV_per_atom": -0.438, "structure_is_from": "the Materials Project"}, {"formula": "Au2Sn3", "space_group": "Pnma", "share_of_atoms": 0.312, "formation_energy_eV_per_atom": -0.115, "structure_is_from": "our own calculations"}, {"formula": "Sn", "share_of_atoms": 0.312}], "energy_above_that_mixture_meV_per_atom": 60}, "notes_on_the_results": {"notes": ["No moments survive from a start with parallel spins."]}, "run_times": {"relaxation_and_ground_state": ["The learned potential PET-MAD, first guess at the structure, which DFT may not use (16 atoms): 17 s on 4 vCPUs (AMD EPYC).", "r²SCAN single point, 2 runs (16 atoms): 20 s (72 k-points, light settings) and 24 s (3×3×3 k-mesh, spin-polarised) on 4 vCPUs (Intel Xeon).", "r²SCAN single point, 2 runs (16 atoms): 13 s (72 k-points, spin-polarised, light settings) and 29 s (6×6×6 k-mesh) on 16 vCPUs (Intel Xeon).", "r²SCAN relaxation (16 atoms, 105 k-points, 5 steps): 26 s on 16 vCPUs (Intel Xeon).", "r²SCAN single point with band energies (16 atoms, 105 k-points, bands at 171 k-points): 43 s on 16 vCPUs (Intel Xeon).", "r²SCAN single point with density of states (16 atoms, 45 k-points, 360-point k-mesh for the density of states): 26 s on 16 vCPUs (Intel Xeon).", "r²SCAN+SOC single point with density of states (16 atoms, 45 k-points, 360-point k-mesh for the density of states): 65 s on 16 vCPUs (Intel Xeon).", "Together these used 58 vCPU-minutes."]}}